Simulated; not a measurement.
{"formula": "FeNi2Pt", "space_group": "I-4m2", "property": "electric field gradients and quadrupole couplings", "method": {"name": "r²SCAN", "program": "our DFT code", "known_error": "These runs use our DFT code's usual PAW data, as the ground state did."}, "notes": ["The gradients are for atoms at rest. Vzz is the tensor's principal value of largest size. A coupling is the size of eQVzz/h, for the isotope's tabulated quadrupole moment Q (Stone, IAEA, INDC(NDS)-0833, 2021). A site's number counts its element's sites in the structure's order.", "Spin–orbit coupling is left out, which can move the gradients at and beside Pt. In our tests it moved some heavy elements' by next to nothing, and Bi's in Bi₂Se₃ by over half.", "We haven't compared a gradient at Pt with measurement, so the known error doesn't cover it.", "The gradients are those of the magnetic state, whose order, uneven filling of the orbitals or slight distortion can give a site a gradient or an asymmetry that the structure's symmetry forbids. Where it makes a site's atoms differ, the largest is given. An NQR line leaves out the hyperfine field of that order, which would split it.", "The remaining notes are on the crystal's structure and ground state.", "r²SCAN puts the magnetic metals Cr, Fe and Co too low in energy beside many of their compounds, so one that has been made can seem unstable, most of all where that element is among its competing phases.", "r²SCAN can give a metal moments that are too large, or that the real one lacks, and can choose the wrong order."], "caution": "Some of these results are doubtful; see the notes after them.", "values": {"sites": {"Fe": {"Vzz_1e21_V_per_m2": -2.33, "asymmetry": 0.0}, "Ni1": {"Vzz_1e21_V_per_m2": 0.53, "asymmetry": 0.0, "isotope": "61Ni", "quadrupole_coupling_size_MHz": 2.09, "highest_NQR_line_MHz": 1.05}, "Ni2": {"Vzz_1e21_V_per_m2": -0.48, "asymmetry": 0.0, "isotope": "61Ni", "quadrupole_coupling_size_MHz": 1.89, "highest_NQR_line_MHz": 0.945}, "Pt": {"Vzz_1e21_V_per_m2": -0.93, "asymmetry": 0.0, "Vzz_axis": "along c"}}}, "structure": {"cell": {"a": 3.669, "c": 7.278}, "sites": [["Fe", "2a", 0, 0, 0], ["Ni", "2b", 0, 0, 0.5], ["Ni", "2c", 0, 0.5, 0.25], ["Pt", "2d", 0, 0.5, 0.75]], "relaxed_in": "r²SCAN", "starting_structure": "a calculated one from the Alexandria database"}, "ground_state": {"method": "r²SCAN", "program": "our DFT code", "energy_above_hull_meV_per_atom": 32, "magnetic_order": "ferromagnetic"}, "notes_on_the_results": {"notes": ["At Pt, a coarser mesh of k-points changes the gradient by 9%.", "By Löwdin's projections in our DFT code, Pt's d orbitals hold 9.08 electrons, and dxy + dx²−y² − (dxz + dyz)/2 − dz² is −0.01, with z along the axis of Vzz. These counts move charge from anions to cations, so they compare only between sites with like neighbours, and to about 0.03 electron. A positive imbalance makes Vzz more positive, but uneven p orbitals, which aren't counted, often outweigh it.", "The gradient at Pt is what is left of large parts that cancel.", "The gradient at Ni1 and Ni2 is less sure than the known error says. In our repeats of gradients over 0.3 × 10²¹ V/m² that passed our other checks, our DFT code's and VASP's sizes differed by over a quarter at 17 of 48 sites of Ni, against 4% of the sites of most other elements.", "At Fe, Ni1 and Ni2, a coarser mesh of k-points may change the gradient by up to a quarter, or by 0.04 × 10²¹ V/m² where it is small.", "The remaining notes are on the crystal's structure and ground state.", "The crystal lies 32 meV per atom above another structure of this formula, one from Alexandria in space group P4/mmm."]}, "run_times": {"this_property": ["Our DFT code, r²SCAN single point with electric field gradients (4 atoms, 21,296 k-points, spin-polarised): 49 s on 16 vCPUs (AMD EPYC).", "Our DFT code, r²SCAN single point with electric field gradients on a coarser k-mesh as a check (4 atoms, 8,192 k-points, spin-polarised): 3.5 min on 4 vCPUs (Intel Xeon).", "Our DFT code, r²SCAN single point (4 atoms, 4,500 k-points, spin-polarised): 3.9 min on 4 vCPUs (AMD EPYC).", "Together these used 43 vCPU-minutes."]}}